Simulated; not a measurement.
{"formula": "La2CuZnO6", "space_group": "R-3", "property": "magnetic ground state among collinear orders", "method": {"name": "r²SCAN", "program": "dft", "known_error": "On oxides and halides that come out as metals without a U in our tests, it told rightly whether a magnet has a net moment or is an antiferromagnet in 25 of 44, and gave moments to 32 of 38 that have no magnetic order. Its competing phases and elements may have used any of our builds. Put on one zero, their energies agreed within 0.13 meV per atom in nine of ten, but about one magnetic run in fifty ended in another state."}, "notes": ["The moments are spins alone, and a site's is that within a sphere whose radius is about 0.4 of its atom's shortest bond.", "The polarisation is averaged over about 0.1 eV.", "Without a U, r²SCAN can turn an insulating oxide or halide with moments into a metal.", "r²SCAN can give a metal moments that are too large, or that the real one lacks, and can choose the wrong order."], "caution": "Some of these results are doubtful; see the notes after them.", "values": {"magnetic_order": "ferromagnetic", "kind_of_order_is_decided_in_this_method": true, "net_moment_μB_per_formula_unit": 1.0, "magnetisation_T": 0.099, "site_moments_μB": {"Cu": 0.58, "O": 0.07}, "spin_polarisation_at_fermi_level_percent": 96, "whole_band_gap_of_the_insulating_spin_eV": 0.65, "list_of_orders": [{"order": "parallel spins", "energy_meV_per_magnetic_atom": 0}, {"order": "spins opposed in 1/6 of the Cu–Cu pairs at 5.44 Å", "energy_meV_per_magnetic_atom": 19.0}, {"order": "spins opposed in 1/3 of the Cu–Cu pairs at 5.44 Å", "energy_meV_per_magnetic_atom": 29}, {"order": "spins opposed in 2/3 of the Cu–Cu pairs at 5.44 Å", "energy_meV_per_magnetic_atom": 34}, {"order": "spins opposed in all of the Cu–Cu pairs at 5.44 Å (0.4 μB on Cu)", "energy_meV_per_magnetic_atom": 45}]}, "structure": {"cell": {"a": 5.542, "c": 13.214}, "sites": [["La", "6c", 0, 0, 0.2493], ["Cu", "3a", 0, 0, 0], ["Zn", "3b", 0, 0, 0.5], ["O", "18f", 0.0086, 0.4453, 0.7491]], "relaxed_in": "r²SCAN", "starting_structure": "a calculated one from the Alexandria database"}, "ground_state": {"method": "r²SCAN", "program": "dft", "energy_above_hull_meV_per_atom": 46}, "notes_on_the_results": {"notes": ["By their coarse meshes of k-points, the list's energies can be several meV off.", "This is the lowest state found from six collinear starts. The list's distances and energies, per Cu, are from rougher runs with fewer k-points, on the structure relaxed from parallel spins. With the two compared states relaxed and with the full k-points, the best other state of short period (spins opposed in 1/3 of the pairs at 5.44 Å) lies 29 meV per Cu higher. An order that turns over less often, as with two layers up and two down, or unevenly, as with one spin in four, lies closer to parallel spins, at +13.1 meV per Cu with the full k-points, but isn't counted as the best other state. The list leaves out the state without moments, which lies at +79.", "The Cu ions lie on a symmetry axis and, by a rough count from the net moment, may have their d level partly filled, and no run started from a Jahn–Teller distortion that alternates from ion to ion. So r²SCAN could have missed a gap that needs such a distortion, or an order of the orbitals or charges.", "It is a half-metal, with its gap in the minority spin."]}}